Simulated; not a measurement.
{"formula": "CuC2S2O6F6", "space_group": "P-1", "property": "electric field gradients and quadrupole couplings", "method": {"name": "r²SCAN+rVV10", "program": "dft", "known_error": "In our tests on 74 crystals, none a known magnet or with a U, 83 quadrupole couplings lay typically 10% from the measured ones, but small ones can be far off, and in four salts with nearly degenerate d orbitals Fe's Mössbauer splittings were mostly 1.6 to 3 times too large."}, "notes": ["The gradients are for atoms at rest. Vzz is the tensor's principal value of largest size. A coupling is the size of eQVzz/h, for the isotope's tabulated quadrupole moment Q (Stone, IAEA, INDC(NDS)-0833, 2021). A site's number counts its element's sites in the structure's order.", "The gradients are those of the magnetic state, whose order, uneven filling of the orbitals or slight distortion can give a site a gradient or an asymmetry that the structure's symmetry forbids. Where it makes a site's atoms differ, the largest is given. An NQR line leaves out the hyperfine field of that order, which would split it.", "The remaining notes are on the crystal's structure and ground state.", "r²SCAN binds monovalent Cu in oxides too weakly against divalent Cu and the metal, by about 0.1 eV for each Cu atom in our test against measurement. So it makes Cu₂O unstable against CuO and Cu, though the real one is stable.", "Without a U, the gap in r²SCAN+rVV10 of a compound with moments on an open d shell can be several times too narrow.", "r²SCAN+rVV10 can choose the wrong magnetic order, or give one to a crystal that really has none."], "structure": {"cell": {"a": 4.723, "b": 4.868, "c": 10.525, "alpha": 87.84, "beta": 77.39, "gamma": 61.93}, "sites": [["Cu", "1a", 0, 0, 0], ["C", "2i", 0.4438, 0.7936, 0.336], ["S", "2i", 0.4492, 0.2722, 0.8437], ["O", "2i", 0.1393, 0.2574, 0.8815], ["O", "2i", 0.2747, 0.994, 0.1171], ["O", "2i", 0.4189, 0.5745, 0.869], ["F", "2i", 0.1607, 0.7896, 0.3825], ["F", "2i", 0.3194, 0.4334, 0.6162], ["F", "2i", 0.4133, 0.0675, 0.3706]], "relaxed_in": "r²SCAN+rVV10", "starting_structure": "a measured one from the Crystallography Open Database"}, "values": {"sites": {"Cu": {"Vzz_1e21_V_per_m2": -21.8, "asymmetry": 0.02, "Vzz_axis": "at 86° to its shortest bond (to O)", "isotope": "63Cu", "quadrupole_coupling_size_MHz": 116, "highest_NQR_line_MHz": 58.0}, "C": {"Vzz_1e21_V_per_m2": -3.03, "asymmetry": 0.0}, "S": {"Vzz_1e21_V_per_m2": 1.76, "asymmetry": 0.65, "isotope": "33S", "quadrupole_coupling_size_MHz": 2.95, "highest_NQR_line_MHz": 1.58}, "O1": {"Vzz_1e21_V_per_m2": 13.2, "asymmetry": 0.27, "isotope": "17O", "quadrupole_coupling_size_MHz": 8.2, "highest_NQR_line_MHz": 2.43}, "O2": {"Vzz_1e21_V_per_m2": 13.2, "asymmetry": 0.35, "isotope": "17O", "quadrupole_coupling_size_MHz": 8.19, "highest_NQR_line_MHz": 2.4}, "O3": {"Vzz_1e21_V_per_m2": 12.0, "asymmetry": 0.2, "isotope": "17O", "quadrupole_coupling_size_MHz": 7.4, "highest_NQR_line_MHz": 2.2}, "F1": {"Vzz_1e21_V_per_m2": 27.6, "asymmetry": 0.03}, "F2": {"Vzz_1e21_V_per_m2": 27.7, "asymmetry": 0.03}, "F3": {"Vzz_1e21_V_per_m2": 27.7, "asymmetry": 0.02}}}, "ground_state": {"method": "r²SCAN+rVV10", "program": "dft", "energy_above_hull_meV_per_atom": 128, "magnetic_order": "antiferromagnetic"}, "notes_on_the_results": {"notes": ["By Löwdin's projections, Cu's d orbitals hold 9.22 electrons, and dxy + dx²−y² − (dxz + dyz)/2 − dz² is −0.70, with z along the axis of Vzz. These counts move charge from anions to cations, so they compare only between sites with like neighbours, and to about 0.03 electron. A positive imbalance makes Vzz more positive, but uneven p orbitals, which aren't counted, often outweigh it.", "The remaining notes are on the crystal's structure and ground state.", "Its volume ends 6% smaller than in the measured structure from which it began. The calculation leaves out thermal and zero-point expansion."]}, "run_times": {"this_property": ["r²SCAN+rVV10 single point with electric field gradients (34 atoms, 96 k-points, spin-polarised): 38 s on 16 vCPUs (AMD EPYC).", "r²SCAN+rVV10 single point (34 atoms, 96 k-points, spin-polarised): 51 s on 16 vCPUs (AMD EPYC).", "Together these used 24 vCPU-minutes."]}}